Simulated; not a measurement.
{"title": "Ligand exchange on a hydrogen-ended face, on Si(100)-(2×1), with one H on each dimer atom: Sn(NMe₂)₄ binds at Si–H and loses NMe₂ as HNMe₂", "sort": "ligand exchange on a hydrogen-ended face", "process": "Steps of this sort occur in a precursor's half-cycle of atomic layer deposition. These molecules and this surface are one of many combinations that were calculated for comparison, and need not be a working process.", "equation": "Si–H* + Sn(NMe₂)₄ → Si–Sn(NMe₂)₃* + HNMe₂", "notation": "A star marks what is bound to the surface. NMe₂ is dimethylamido.", "surface": "Si(100)-(2×1), with one H on each dimer atom", "molecules": ["Sn(NMe₂)₄, tetrakis(dimethylamido)tin (TDMASn)", "HNMe₂, dimethylamine"], "series": [{"series": "on several surfaces: Sn(NMe₂)₄ binds at X–H and loses NMe₂ as HNMe₂", "what_changes": "the surface", "here": "Si(100)-(2×1), with one H on each dimer atom"}, {"series": "on Si(100)-(2×1), with one H on each dimer atom: M(NMe₂)₄ binds at Si–H and loses NMe₂ as HNMe₂", "what_changes": "the central atom M", "here": "Sn"}, {"series": "on Si(100)-(2×1), with one H on each dimer atom: SnL₄ binds at Si–H and loses L as HL", "what_changes": "the ligand L", "here": "NMe₂"}, {"series": "on Si(100)-(2×1), with one H on each dimer atom: a precursor of Sn binds at Si–H and loses NMe₂ as HNMe₂", "what_changes": "the rest of the precursor", "here": "Sn(NMe₂)₄"}], "method": {"slab": "The slab was cut from the bulk crystal, with 7 atomic layers and an H-capped back. The lowest 2 layers and their H are held. The cell has r²SCAN+rVV10's own lattice constants. This is the flat monohydride, whereas a wafer that was last cleaned in HF is rougher and richer in H. For this record DFT relaxed all but the 32 held atoms of the slab's 80 (Si₅₆H₂₄), in a periodic cell of 10.87 by 10.87 Å at 90° (1.18 nm²) that is 30 Å high.", "dft": "Plane-wave PAW DFT in our DFT code, with a cutoff of 510 eV (around which the plane waves fade out), a 2×2 mesh of k-points shifted from Γ by 0.5 and 0.5 of a step, Gaussian smearing of 0.01 eV and a dipole correction. Each gas is one molecule in a box, at the same cutoff. Structures were converged on r²SCAN+rVV10's own forces, to 0.03 eV/Å unless a doubt says otherwise, by our optimiser, in which a learned potential only chooses the next point. Each energy is then a single point with a search for lower electronic states, magnetic ones included. The values in HSE06-D3(BJ), rev-vdW-DF2 and RPBE are such single points on r²SCAN+rVV10's structures, and not those methods' own minima or saddles. RPBE has no dispersion term, so can put a state that dispersion binds, as it does a large adsorbed molecule, far too high.", "search": "Paths were searched with the potential PET-MAD (PET-MAD-S 1.6, learned from r²SCAN without spin), with D3(BJ) added. From 2 choices of reacting atoms it relaxed 311 poses with the bonds half made, tried to climb from 38 of them to saddles, and drove the bonds from 20 other starts, and found 13 paths, repeats included. A second learned potential made 169 further searches for saddles and relaxed 200 poses of the adsorbed gas. 4 of the lowest paths were then tried in DFT. The record gives one that runs downhill from the gas if there is one, and otherwise the lowest, preferring those without side reactions. Each saddle has a negative curvature in DFT, and was followed down on both sides. A lower path, or another reaction altogether, may exist. Any barrier between the gas and the path's start wasn't searched for in DFT.", "clusters": "A value “on a cluster” is the slab's in HSE06-D3(BJ), plus the named method's less HSE06-D3(BJ)'s on C8H34N4Si4Sn, which is cut from each structure around the reacting atoms, with H on its 8 cut bonds. A gas is its own cluster. Those runs are our DFT code's, all-electron and scalar-relativistic, with the functionals in x2c-TZVPPall with added diffuse functions, and with no counterpoise correction. Whatever the cluster leaves out, such as most of a molecule's binding by dispersion, stays the hybrid's. As a test of the cut, the change from r²SCAN+rVV10 to HSE06-D3(BJ) in the barrier differs by 0.01 eV between cluster and slab, or 3% of that value.", "zero_point_terms": "They are harmonic, from the vibrations of 19 atoms at and around the reacting bonds, with all the others held. Each is for r²SCAN+rVV10's own states, and needn't suit a method whose value is between others. None is given for a value whose free molecule isn't wholly among those atoms.", "warnings": "The optimiser's points go through the program's interface for dynamics, which can warn of a trajectory's energy whenever the search jumps to an unrelated structure. A real change of electronic state at a given structure shows against its single point, and is then listed as a doubt."}, "known_errors": ["This sort of step hasn't been checked against measurements. Where 17 of our saddles' energies from the gas were set against experiments, mostly for small molecules on silicon and metals, r²SCAN+rVV10 was off by 0.38 eV on average (70% of their mean size), and too low in 16. On the same structures the error was 0.30 eV (55%) in rev-vdW-DF2, 0.28 eV (51%) in RPBE.", "In 97 random steps of this kind, searched with one potential, a second search with twice the tries found a path more than 0.1 eV lower, or one with no barrier, in 16, where barriers averaged 0.9 eV. Three slower ones hadn't ended, and neither search can find a mechanism that wasn't among its routes.", "On our structures, mostly of non-metals, VASP's single points repeated 133 of r²SCAN+rVV10's barriers to 0.008 eV on average (1% of their mean size), and 159 reaction energies to 0.012 eV (1%). A finer k-mesh moved such values by under 0.01 eV on average (under 1%), and by 0.17 eV at most.", "Energies are electronic ones, extrapolated to no smearing, with no zero-point, thermal or entropy terms and no spin–orbit coupling. They hold for this slab and coverage, and the slab's size wasn't varied for this case."], "reacting_bonds": {"site_and_mechanism": "at a SiH bonded to three Si, with that group's own hydrogen", "bonds_to_form": ["H79–N92", "Sn81–Si55"], "bonds_to_break": ["Si55–H79"], "bonds_free_to_break_or_stay": ["Sn81–N92"]}, "outcome": "Two saddles were found on the path.", "values": [{"quantity": "barrier", "definition": "The energy of saddle 1 less that of the adsorbed complex. It's the path's largest rise from a minimum to a later saddle. The path itself starts 0.09 eV above the latter, and no barrier between those two was calculated. In RPBE, another of the path's saddles or minima gives a larger value, which is the one given.", "eV": {"r²SCAN+rVV10": 0.51, "HSE06-D3(BJ)": 0.5, "rev-vdW-DF2": 0.44, "RPBE": 0.34, "ωB97M-V on a cluster": 0.75}, "agreement": "The slab's 3 methods with dispersion span 0.07 eV, or 14% of r²SCAN+rVV10's value.", "zero_point_term_to_add_eV": {"r²SCAN+rVV10": -0.04}}, {"quantity": "saddle's energy from the gas", "definition": "The energy of saddle 1 less that of the reactants apart. It's negative where the saddle lies below the gas's level. In RPBE, another of the path's saddles or minima gives a larger value, which is the one given.", "eV": {"r²SCAN+rVV10": -0.14, "HSE06-D3(BJ)": -0.3, "rev-vdW-DF2": -0.16, "RPBE": 1.01, "ωB97M-V on a cluster": -0.02}, "agreement": "The slab's 3 methods with dispersion agree on the sign, and span 0.16 eV, or 114% of r²SCAN+rVV10's value. RPBE, without dispersion, has the opposite sign to r²SCAN+rVV10."}, {"quantity": "reverse barrier", "definition": "The energy of saddle 1 less that of the path's end. It's the largest such rise on the way back from the path's end. In RPBE, another of the path's saddles or minima gives a larger value, which is the one given.", "eV": {"r²SCAN+rVV10": 1.12, "HSE06-D3(BJ)": 1.23, "rev-vdW-DF2": 1.08, "RPBE": 0.66, "ωB97M-V on a cluster": 1.36}, "agreement": "The slab's 3 methods with dispersion span 0.15 eV, or 13% of r²SCAN+rVV10's value.", "zero_point_term_to_add_eV": {"r²SCAN+rVV10": -0.15}}, {"quantity": "largest rise", "definition": "Each method's own largest rise from one state to a later one, between the reactants and the products, among the states that it calculated. In r²SCAN+rVV10 it's from the adsorbed complex to saddle 1.", "eV": {"r²SCAN+rVV10": 0.51, "HSE06-D3(BJ)": 0.5, "rev-vdW-DF2": 0.44, "RPBE": 1.01, "ωB97M-V on a cluster": 0.75}, "agreement": "The slab's 3 methods with dispersion span 0.07 eV, or 14% of r²SCAN+rVV10's value.", "zero_point_term_to_add_eV": {"r²SCAN+rVV10": -0.04}}, {"quantity": "adsorption energy", "definition": "The energy of the adsorbed complex less that of the reactants apart. It's negative where the gas binds, before it reacts. Only places near the reacting sites were searched.", "eV": {"r²SCAN+rVV10": -0.64, "HSE06-D3(BJ)": -0.8, "rev-vdW-DF2": -0.6, "RPBE": 0.67, "ωB97M-V on a cluster": -0.77}, "agreement": "The slab's 3 methods with dispersion agree on the sign, and span 0.20 eV, or 31% of r²SCAN+rVV10's value. RPBE, without dispersion, has the opposite sign to r²SCAN+rVV10."}, {"quantity": "reaction energy", "definition": "The energy of the products apart less that of the reactants apart. It's negative where the step releases energy. The surface after was relaxed from this path's end, and may not be in its lowest form.", "eV": {"r²SCAN+rVV10": -0.88, "HSE06-D3(BJ)": -1.15, "rev-vdW-DF2": -0.88, "RPBE": -0.01, "ωB97M-V on a cluster": -0.97}, "agreement": "The slab's 3 methods with dispersion agree on the sign, and span 0.27 eV, or 31% of r²SCAN+rVV10's value."}, {"quantity": "reaction energy to the lowest product found", "definition": "The same equation's energy, to the lowest product of a separate search over sites and conformers, which a learned potential proposed and DFT relaxed. No path to that product was calculated. This case's series take this value. Its route or site, before it relaxed: at a SiH bonded to three Si, with that group's own hydrogen. In it Si55 is bonded to Si47, Si42, Si54 and Sn81; Sn81 is bonded to N110, N83, N101 and Si55.", "eV": {"r²SCAN+rVV10": -1.14, "HSE06-D3(BJ)": -1.42, "rev-vdW-DF2": -1.15, "RPBE": -0.28}, "agreement": "The slab's 3 methods with dispersion agree on the sign, and span 0.28 eV, or 25% of r²SCAN+rVV10's value. RPBE, without dispersion, has the same sign as r²SCAN+rVV10."}, {"quantity": "reaction energy before anything leaves", "definition": "The energy of the path's end less that of the reactants apart.", "eV": {"r²SCAN+rVV10": -1.26, "HSE06-D3(BJ)": -1.52, "rev-vdW-DF2": -1.24, "RPBE": 0.35, "ωB97M-V on a cluster": -1.37}, "agreement": "The slab's 3 methods with dispersion agree on the sign, and span 0.28 eV, or 22% of r²SCAN+rVV10's value. RPBE, without dispersion, has the opposite sign to r²SCAN+rVV10."}, {"quantity": "desorption energy of what leaves", "definition": "The energy of the products apart less that of the path's end. It includes the surface's relaxation afterwards, and no barrier to it was searched for.", "eV": {"r²SCAN+rVV10": 0.38, "HSE06-D3(BJ)": 0.37, "rev-vdW-DF2": 0.36, "RPBE": -0.37, "ωB97M-V on a cluster": 0.4}, "agreement": "The slab's 3 methods with dispersion agree on the sign, and span 0.02 eV, or 5% of r²SCAN+rVV10's value. RPBE, without dispersion, has the opposite sign to r²SCAN+rVV10.", "zero_point_term_to_add_eV": {"r²SCAN+rVV10": -0.04}}], "rate_constants": {"about": "log₁₀ of rates in s⁻¹ over one saddle at one site, by harmonic transition-state theory. Each takes its method's energies, and r²SCAN+rVV10's quantum vibrations of the atoms that the zero-point terms cover, with those under 50 cm⁻¹ raised to that. The spread is that of the methods with dispersion. It isn't the whole error, since tunnelling, other paths, anharmonic motion and the other atoms' entropy are left out. None is given where a barrier is too low for the theory, or from a molecule that the method binds by under 3kT. They haven't been checked against measurements, and aren't rates of growth or etching.", "tables": [{"of": "From the adsorbed complex over saddle 1. The molecule can desorb instead, so this doesn't rank gases by how readily they react. In RPBE another saddle or minimum gives a larger rise, so there the step is probably slower.", "rates": [{"celsius": 100, "log10_per_second": {"r²SCAN+rVV10": 6.3, "HSE06-D3(BJ)": 6.4, "rev-vdW-DF2": 7.2, "RPBE": null, "ωB97M-V on a cluster": 3.0}, "spread_in_decades": 4.2}, {"celsius": 200, "log10_per_second": {"r²SCAN+rVV10": 7.7, "HSE06-D3(BJ)": 7.8, "rev-vdW-DF2": 8.4, "RPBE": null, "ωB97M-V on a cluster": 5.1}, "spread_in_decades": 3.3}, {"celsius": 300, "log10_per_second": {"r²SCAN+rVV10": 8.6, "HSE06-D3(BJ)": 8.7, "rev-vdW-DF2": 9.2, "RPBE": null, "ωB97M-V on a cluster": 6.5}, "spread_in_decades": 2.7}, {"celsius": 400, "log10_per_second": {"r²SCAN+rVV10": 9.3, "HSE06-D3(BJ)": 9.3, "rev-vdW-DF2": 9.8, "RPBE": null, "ωB97M-V on a cluster": 7.4}, "spread_in_decades": 2.4}]}, {"of": "Backwards from the path's end over saddle 1. The molecule can desorb instead, so this doesn't rank gases by how readily they react. In RPBE another saddle or minimum gives a larger rise, so there the step is probably slower.", "rates": [{"celsius": 100, "log10_per_second": {"r²SCAN+rVV10": -1.3, "HSE06-D3(BJ)": -2.8, "rev-vdW-DF2": -0.8, "RPBE": null, "ωB97M-V on a cluster": -4.5}, "spread_in_decades": 3.7}, {"celsius": 200, "log10_per_second": {"r²SCAN+rVV10": 1.4, "HSE06-D3(BJ)": 0.3, "rev-vdW-DF2": 1.9, "RPBE": null, "ωB97M-V on a cluster": -1.1}, "spread_in_decades": 3.0}, {"celsius": 300, "log10_per_second": {"r²SCAN+rVV10": 3.3, "HSE06-D3(BJ)": 2.3, "rev-vdW-DF2": 3.6, "RPBE": null, "ωB97M-V on a cluster": 1.2}, "spread_in_decades": 2.4}, {"celsius": 400, "log10_per_second": {"r²SCAN+rVV10": 4.5, "HSE06-D3(BJ)": 3.7, "rev-vdW-DF2": 4.9, "RPBE": null, "ωB97M-V on a cluster": 2.8}, "spread_in_decades": 2.1}]}]}, "notes": ["HSE06-D3(BJ)'s values, and those on a cluster that build on them, are less sure, since the program warned of saddle 1 (dispersion reference change)."], "states": {"about": "All of these are r²SCAN+rVV10's, unless a key names another method. An atom's number is its place in the cell, and a bonded neighbour is any atom within about 1.3 times the sum of the covalent radii, which at a saddle can be a mere contact. Energies count from the surface before the step, with any arriving gas far away. An imaginary wavenumber is from DFT's curvature along a direction that the optimiser's model gave, so its size is a lower limit. Stiff vibrations are the harmonic ones above 1300 cm⁻¹, of the atoms around the reacting bonds alone. Bader's charges are left out where their basins were doubtful, and on a slab with covalent bonds between like atoms, where their signs can mislead. Löwdin's are on another scale, and are too positive by the electrons that their orbitals miss, as their mean shows. A slab's gap and edges are those of the whole thin slab at its k-points, surface states and underside included, so they aren't the material's own. Those points omit Γ, so they can overstate even the slab's gap, and serve only to compare states. Where a molecule has no bound empty level, its LUMO is a state of its box. The dipole is the whole cell's, and is positive where its positive end is on top.", "in_order": [{"state": "the surface before the step", "is": "a minimum", "lengths_Å": {"Si55–H79": 1.49}, "stiff_vibrations_per_cm": [2154, 2161], "bonded_neighbours_Å": {"Si55": "H79 1.49, Si42 2.36, Si47 2.36, Si54 2.41", "H79": "Si55 1.49"}, "loewdin_charges_e": {"Si55": 0.15, "H79": -0.04, "mean of all atoms": 0.04}, "gap_eV": {"r²SCAN+rVV10": 1.69, "HSE06-D3(BJ)": 2.12}, "band_edges_from_the_vacuum_eV": {"r²SCAN+rVV10": {"highest_filled": -5.24, "lowest_empty": -3.56}, "HSE06-D3(BJ)": {"highest_filled": -5.49, "lowest_empty": -3.37}}, "dipole_e_Å": 0.04}, {"state": "the arriving gas", "is": "a molecule of SnC₈H₂₄N₄", "lengths_Å": {"Sn81–N92": 2.03}, "bonded_neighbours_Å": {"Sn81": "N101 2.03, N83 2.03, N110 2.03, N92 2.03", "N92": "C93 1.45, C91 1.45, Sn81 2.03"}, "loewdin_charges_e": {"Sn81": 1.45, "N92": -0.48, "mean of all atoms": 0.04}, "homo_lumo_gap_eV": {"r²SCAN+rVV10": 3.89, "HSE06-D3(BJ)": 4.82}}, {"state": "the adsorbed complex", "is": "a minimum off the path, the lowest that was found with the gas whole, which may lie at another site", "energy_eV": -0.64, "lengths_Å": {"Sn81–N92": 2.03, "N83–H79": 2.61, "H99–Si44": 3.13}, "bonded_neighbours_Å": {"Si44": "Si37 2.35, Si53 2.36, Si52 2.36, Si40 2.38", "H79": "Si55 1.50", "Sn81": "N83 2.02, N92 2.03, N110 2.03, N101 2.03", "N83": "C84 1.44, C82 1.44, Sn81 2.02", "N92": "C93 1.44, C91 1.45, Sn81 2.03", "H99": "C93 1.10"}, "loewdin_charges_e": {"Si44": 0.01, "H79": -0.06, "Sn81": 1.45, "N83": -0.48, "N92": -0.47, "H99": 0.14, "mean of all atoms": 0.04}, "gap_eV": {"r²SCAN+rVV10": 1.39, "HSE06-D3(BJ)": 2.12}, "dipole_e_Å": 0.15}, {"state": "the path's start", "is": "a minimum", "energy_eV": -0.56, "lengths_Å": {"H79–N92": 2.41, "Sn81–Si55": 4.5, "Si55–H79": 1.49, "Sn81–N92": 2.01}}, {"state": "saddle 1", "is": "a saddle", "energy_eV": -0.14, "lengths_Å": {"H79–N92": 1.28, "Sn81–Si55": 4.4, "Si55–H79": 1.84, "Sn81–N92": 2.11}, "angles_deg": {"Si55–H79–N92": 169, "Sn81–N92–H79": 107, "H79–Si55–Sn81": 22, "N92–Sn81–Si55": 40}, "imaginary_wavenumber_per_cm": 768, "bonded_neighbours_Å": {"Si55": "H79 1.84, Si42 2.36, Si47 2.36, Si54 2.41", "H79": "N92 1.28, Si55 1.84", "Sn81": "N101 2.01, N83 2.01, N110 2.03, N92 2.11", "N92": "H79 1.28, C91 1.47, C93 1.47, Sn81 2.11"}, "loewdin_charges_e": {"Si55": -0.2, "H79": 0.14, "Sn81": 1.46, "N92": -0.36, "mean of all atoms": 0.04}, "gap_eV": {"r²SCAN+rVV10": 1.6, "HSE06-D3(BJ)": 2.05}, "dipole_e_Å": 1.02}, {"state": "intermediate 1", "is": "a minimum", "energy_eV": -0.21, "lengths_Å": {"H79–N92": 1.11, "Sn81–Si55": 4.45, "Si55–H79": 2.11, "Sn81–N92": 2.18}}, {"state": "saddle 2", "is": "a saddle", "energy_eV": -0.15, "lengths_Å": {"H79–N92": 1.05, "Sn81–Si55": 3.87, "Si55–H79": 2.33, "Sn81–N92": 2.25}, "angles_deg": {"Si55–H79–N92": 160, "Sn81–N92–H79": 98, "H79–Si55–Sn81": 41, "N92–Sn81–Si55": 59}, "imaginary_wavenumber_per_cm": 31, "bonded_neighbours_Å": {"Si55": "Si42 2.39, Si47 2.40, Si54 2.42", "H79": "N92 1.05", "Sn81": "N101 2.03, N110 2.03, N83 2.04, N92 2.25", "N92": "H79 1.05, C93 1.47, C91 1.48, Sn81 2.25"}, "loewdin_charges_e": {"Si55": -0.32, "H79": 0.28, "Sn81": 1.34, "N92": -0.31, "mean of all atoms": 0.04}, "gap_eV": {"r²SCAN+rVV10": 1.63, "HSE06-D3(BJ)": 2.03}, "dipole_e_Å": 0.86}, {"state": "the path's end", "is": "a minimum", "energy_eV": -1.26, "lengths_Å": {"H79–N92": 1.01, "Sn81–Si55": 2.61, "Si55–H79": 4.91, "Sn81–N92": 4.02}, "bonded_neighbours_Å": {"Si55": "Si42 2.37, Si47 2.38, Si54 2.41, Sn81 2.61", "H79": "N92 1.01", "Sn81": "N110 2.03, N101 2.04, N83 2.07, Si55 2.61", "N92": "H79 1.01, C93 1.45, C91 1.45"}, "loewdin_charges_e": {"Si55": -0.06, "H79": 0.28, "Sn81": 1.17, "N92": -0.39, "mean of all atoms": 0.04}, "gap_eV": {"r²SCAN+rVV10": 1.19, "HSE06-D3(BJ)": 1.92}, "dipole_e_Å": 0.14}, {"state": "the surface after the step", "is": "a minimum", "lengths_Å": {"Sn81–Si55": 2.59}, "stiff_vibrations_per_cm": [2164], "bonded_neighbours_Å": {"Si55": "Si42 2.37, Si47 2.37, Si54 2.41, Sn81 2.59", "Sn81": "N101 2.04, N110 2.04, N83 2.06, Si55 2.59"}, "loewdin_charges_e": {"Si55": -0.07, "Sn81": 1.17, "mean of all atoms": 0.04}, "gap_eV": {"r²SCAN+rVV10": 1.21, "HSE06-D3(BJ)": 1.96}, "band_edges_from_the_vacuum_eV": {"r²SCAN+rVV10": {"highest_filled": -4.6, "lowest_empty": -3.39}, "HSE06-D3(BJ)": {"highest_filled": -5.21, "lowest_empty": -3.25}}, "dipole_e_Å": 0.14}, {"state": "the leaving gas", "is": "a molecule of C₂H₇N", "lengths_Å": {"H79–N92": 1.01}, "bonded_neighbours_Å": {"H79": "N92 1.01", "N92": "H79 1.01, C93 1.45, C91 1.45"}, "loewdin_charges_e": {"H79": 0.31, "N92": -0.41, "mean of all atoms": 0.04}, "homo_lumo_gap_eV": {"r²SCAN+rVV10": 5.14, "HSE06-D3(BJ)": 5.59}}]}, "structures": {"about": "Positions in Å of the reacting groups and the atoms that hold them, with the vacuum along +z. The slab is periodic in its plane, so two bonded atoms may be printed a cell apart. The minima and saddles are r²SCAN+rVV10's.", "the path's start": "Si42 6.87 9.43 13.72; Si47 9.59 12.15 13.73; Si54 10.37 8.65 14.93; Si55 8.67 10.34 14.94; H79 8.30 10.68 16.35; Sn81 8.09 10.13 19.40; C82 6.87 7.42 18.97; N83 8.04 8.23 18.64; C84 9.26 7.46 18.80; H85 6.92 6.97 19.97; H86 6.77 6.60 18.25; H87 5.96 8.01 18.91; H88 10.14 8.09 18.63; H89 9.30 6.64 18.07; H90 9.36 7.01 19.80; C91 7.60 12.78 17.98; N92 7.09 11.47 18.28; C93 5.86 11.15 17.60; H94 8.54 12.96 18.52; H95 6.89 13.57 18.27; H96 7.80 12.91 16.90; H97 5.97 11.20 16.50; H98 5.53 10.13 17.84; H99 5.05 11.84 17.87; C100 10.71 10.53 20.78; N101 9.97 10.85 19.57; C102 10.83 10.95 18.41; H103 11.43 11.32 21.00; H104 10.02 10.46 21.63; H105 11.27 9.58 20.72; H106 11.56 11.77 18.56; H107 10.25 11.20 17.52; H108 11.41 10.04 18.20; C109 7.34 9.00 22.11; N110 7.22 10.13 21.22; C111 6.16 11.04 21.58; H112 8.14 8.33 21.78; H113 6.41 8.40 22.17; H114 7.58 9.32 23.13; H115 6.08 11.84 20.85; H116 6.34 11.50 22.56; H117 5.18 10.54 21.63", "saddle 1": "Si42 6.92 9.46 13.74; Si47 9.56 12.11 13.74; Si54 10.32 8.70 14.94; Si55 8.62 10.41 15.08; H79 8.07 10.86 16.77; Sn81 8.28 10.19 19.46; C82 6.82 7.52 19.12; N83 8.05 8.26 18.93; C84 9.23 7.41 18.96; H85 6.81 6.95 20.06; H86 6.69 6.81 18.29; H87 5.95 8.18 19.11; H88 10.14 7.99 18.81; H89 9.18 6.68 18.13; H90 9.32 6.84 19.90; C91 7.82 12.74 17.81; N92 7.51 11.30 17.84; C93 6.09 11.04 17.56; H94 8.84 12.90 18.15; H95 7.13 13.31 18.44; H96 7.72 13.10 16.78; H97 5.83 11.44 16.57; H98 5.92 9.96 17.53; H99 5.44 11.50 18.31; C100 10.90 10.72 20.79; N101 10.16 10.89 19.56; C102 11.01 10.88 18.38; H103 11.61 11.55 20.91; H104 10.22 10.73 21.65; H105 11.48 9.79 20.82; H106 11.71 11.73 18.42; H107 10.42 10.98 17.47; H108 11.61 9.96 18.29; C109 6.32 9.92 21.76; N110 7.37 10.73 21.19; C111 7.17 12.15 21.41; H112 6.52 8.86 21.59; H113 5.32 10.15 21.35; H114 6.27 10.08 22.84; H115 7.99 12.73 20.99; H116 7.13 12.36 22.49; H117 6.23 12.53 20.97", "saddle 2": "Si42 6.94 9.47 13.76; Si47 9.55 12.08 13.80; Si54 10.36 8.68 14.94; Si55 8.63 10.36 15.20; H79 7.43 11.37 16.93; Sn81 8.47 10.29 19.07; C82 6.90 7.69 18.94; N83 8.21 8.28 19.18; C84 9.26 7.46 18.60; H85 6.84 6.73 19.47; H86 6.69 7.50 17.88; H87 6.10 8.33 19.33; H88 10.24 7.93 18.75; H89 9.14 7.29 17.52; H90 9.27 6.48 19.10; C91 7.67 13.13 17.96; N92 7.21 11.73 17.88; C93 5.78 11.55 18.19; H94 8.75 13.16 17.77; H95 7.46 13.54 18.95; H96 7.16 13.74 17.21; H97 5.17 12.25 17.62; H98 5.49 10.53 17.93; H99 5.62 11.71 19.26; C100 11.01 10.87 20.48; N101 10.33 11.06 19.21; C102 11.26 10.98 18.10; H103 11.72 11.69 20.64; H104 10.29 10.87 21.30; H105 11.57 9.92 20.52; H106 11.98 11.81 18.15; H107 10.74 11.07 17.14; H108 11.84 10.04 18.08; C109 6.85 9.97 21.66; N110 7.72 10.82 20.88; C111 7.73 12.19 21.34; H112 6.99 8.92 21.38; H113 5.78 10.22 21.55; H114 7.09 10.06 22.73; H115 8.51 12.76 20.82; H116 7.96 12.23 22.41; H117 6.77 12.71 21.20", "the path's end": "Si42 6.89 9.43 13.74; Si47 9.58 12.15 13.79; Si54 10.40 8.64 14.91; Si55 8.68 10.32 15.02; H79 9.10 14.74 17.13; Sn81 8.18 10.14 17.58; C82 6.68 7.69 18.66; N83 7.92 8.15 18.08; C84 9.04 7.32 18.47; H85 6.76 7.59 19.76; H86 6.40 6.70 18.27; H87 5.87 8.38 18.45; H88 9.99 7.76 18.15; H89 8.97 6.32 18.03; H90 9.09 7.19 19.57; C91 10.01 14.27 18.88; N92 8.97 14.07 17.88; C93 7.65 14.25 18.47; H94 10.99 14.22 18.42; H95 9.94 13.46 19.62; H96 9.92 15.23 19.41; H97 7.52 15.24 18.94; H98 6.88 14.12 17.71; H99 7.50 13.48 19.23; C100 9.78 10.03 20.13; N101 9.67 10.71 18.86; C102 10.96 11.05 18.31; H103 10.13 10.73 20.90; H104 8.82 9.63 20.45; H105 10.50 9.19 20.11; H106 11.52 11.71 19.00; H107 10.85 11.60 17.37; H108 11.60 10.17 18.12; C109 5.26 10.95 17.37; N110 6.45 11.03 18.17; C111 6.17 11.13 19.59; H112 5.50 10.91 16.31; H113 4.63 11.84 17.53; H114 4.62 10.07 17.60; H115 7.09 11.25 20.16; H116 5.63 10.25 19.99; H117 5.54 12.01 19.79"}, "run_times": ["search for the step's paths with the learned potential PET-MAD and D3(BJ) (117 atoms): 8,979 s on 16 vCPUs (AMD EPYC).", "first guesses at the step's saddles with the learned potential PET-MAD and D3(BJ) (117 atoms): 459 s on 16 vCPUs (AMD EPYC).", "searches for saddles and their ends with a learned potential, and not DFT, 3 runs (117 atoms): 23 to 351 s each on one shared H100.", "turning groups about their bonds, with no energies: 3 s on 4 vCPUs (AMD EPYC).", "relaxations with a learned potential, and not DFT, 2 runs (107 to 117 atoms): 22 to 25 s each on one shared H100.", "checks of the proposed structures with the learned potential PET-MAD and D3(BJ), 2 runs (117 atoms): 61 to 336 s each on 8 vCPUs (AMD EPYC).", "r²SCAN+rVV10 relaxation in our DFT code, with the learned potential PET-MAD choosing the steps, 10 runs (80 to 117 atoms): 33 to 253 s each on 16 vCPUs (AMD EPYC, Intel Xeon).", "r²SCAN+rVV10 single point in our DFT code, with a search for lower electronic states, 15 runs (80 to 117 atoms): 61 to 229 s each on 16 vCPUs (AMD EPYC, Intel Xeon, Intel Xeon 6975P-C).", "r²SCAN+rVV10 relaxation of a molecule in our DFT code, with the learned potential PET-MAD choosing the steps (37 atoms): 61 s on 16 vCPUs (Intel Xeon).", "r²SCAN+rVV10 single point of a molecule in our DFT code, with a search for lower electronic states (37 atoms): 39 s on 16 vCPUs (AMD EPYC).", "r²SCAN+rVV10 search for saddles and their ends in our DFT code, with the learned potential PET-MAD choosing the steps (117 atoms): 7,783 s on 16 vCPUs (AMD EPYC 9755).", "search for the lowest product with the learned potential PET-MAD and D3(BJ) (117 atoms): 449 s on 16 vCPUs (AMD EPYC).", "r²SCAN+rVV10 relaxation of a molecule in our DFT code, with the learned potential PET-MAD choosing the steps, 2 runs (10 atoms): 27 to 70 s each on 8 vCPUs (AMD EPYC, Intel Xeon).", "r²SCAN+rVV10 single point of a molecule in our DFT code, with a search for lower electronic states, 2 runs (10 atoms): 24 to 40 s each on 8 vCPUs (AMD EPYC, Intel Xeon).", "rev-vdW-DF2 single point in our DFT code, with a search for lower electronic states, 2 runs (80 to 107 atoms): 32 to 94 s each on 16 vCPUs (AMD EPYC, Intel Xeon).", "RPBE single point in our DFT code, with a search for lower electronic states, 2 runs (80 to 107 atoms): 24 to 45 s each on 16 vCPUs (AMD EPYC).", "HSE06-D3(BJ) single point in our DFT code, with a search for lower electronic states (107 atoms): 776 s on 16 vCPUs (Intel Xeon).", "ωB97M-V single point in our DFT code, with a search for lower electronic states (107 atoms): 1,252 s on 16 vCPUs (AMD EPYC).", "rev-vdW-DF2 single point of a molecule in our DFT code, with a search for lower electronic states (37 atoms): 21 s on 16 vCPUs (AMD EPYC).", "RPBE single point of a molecule in our DFT code, with a search for lower electronic states (37 atoms): 19 s on 16 vCPUs (AMD EPYC).", "HSE06-D3(BJ) single point of a molecule in our DFT code, with a search for lower electronic states (37 atoms): 11 s on one H200.", "rev-vdW-DF2 single point of a molecule in our DFT code, with a search for lower electronic states (10 atoms): 63 s on 8 vCPUs (Intel Xeon).", "RPBE single point of a molecule in our DFT code, with a search for lower electronic states (10 atoms): 58 s on 8 vCPUs (Intel Xeon).", "HSE06-D3(BJ) single point of a molecule in our DFT code, with a search for lower electronic states (10 atoms): 72 s on 8 vCPUs (Intel Xeon).", "HSE06-D3(BJ) single point in our DFT code, with a search for lower electronic states (80 atoms): 20 s on one H200.", "rev-vdW-DF2 single points on 5 structures in our DFT code, with a search for lower electronic states (117 atoms): 345 s on 16 vCPUs (Intel Xeon).", "RPBE single points on 5 structures in our DFT code, with a search for lower electronic states (117 atoms): 809 s on 16 vCPUs (Intel Xeon).", "HSE06-D3(BJ) single points on 5 structures in our DFT code, with a search for lower electronic states (117 atoms): 3,596 s on 16 vCPUs (Intel Xeon).", "r²SCAN+rVV10 force constants by finite differences in our DFT code, 7 runs (37 to 117 atoms): 232 to 2,077 s each on 16 vCPUs (AMD EPYC, Intel Xeon).", "r²SCAN+rVV10 force constants by finite differences in our DFT code (10 atoms): 742 s on 8 vCPUs (Intel Xeon).", "single points of a molecule or a capped cluster in HSE06-D3(BJ), ωB97M-V, r²SCAN+rVV10, in a triple-zeta basis, in our DFT code, 4 runs (10 to 41 atoms): 5 to 119 s each on 8 vCPUs (Intel Xeon).", "single points of a molecule or a capped cluster in HSE06-D3(BJ), ωB97M-V, r²SCAN+rVV10, in a triple-zeta basis, in our DFT code, 4 runs (51 atoms): 39 to 82 s each on 16 vCPUs (AMD EPYC, Intel Xeon)."]}